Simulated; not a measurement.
{"material": "amorphous Mg₀.₆B₀.₄O₁.₂ on GaN", "family": "amorphous insulators on GaN and silicon carbide", "design": {"channel": "GaN", "host": "Mg", "guest": "B", "share": 0.4, "nitrogen": 0}, "what": "one periodic stack of amorphous Mg₀.₆B₀.₄O₁.₂ and GaN(0001), with two interfaces", "formula": "Ga120Mg39B26H18N120O87", "method": "Quenched from the melt with the learned potential PET-MAD, and partly relaxed in r²SCAN with the channel's inner planes held. The barriers use this stack's line-up, HSE06 edges for the channel, and dielectric-dependent PBE0 edges for the vibrating glass. The channel is two mirrored halves, whose backs are capped with hydrogen and face each other across a gap.", "check_against_measurements": {"summary": "Barriers for holes were compared with 18 photoemission values from three groups, mostly of simple oxides on GaN. A change of insulator within one group's values was 0.63 eV off, against 1.03 eV for predicting no change, but among the metal oxides alone it was hardly better than predicting no change. Barriers for electrons failed the same check (1.6 eV off, no better than no change), and oxynitrides, the interface's own dipole and the other properties are unchecked.", "properties": {"barrier for holes": {"bar": "missed, with an error in a change of 0.63 eV, where 0.5 was allowed and predicting no change gives 1.03", "least_change_taken_as_resolved": "0.65 eV"}}, "failed": {"barrier for electrons": "an error in a change of 1.63 eV, against a bar of 0.50 and 1.60 for predicting no change"}}, "known_limit": "Against 12 measured cases on GaN and SiC, ten of this method's conduction edges were within about 0.8 eV, as often high as low. MgO's was about 3 eV too low, and that of an oxide of Al and Ti 1.5 eV too high. So a change in the barrier for electrons between insulators was no better than predicting none.", "caveats": ["By our own rule, a cell is partly crystallised if its cations' strongest Bragg peak is over half a perfect crystal's. Glassy ones have 0.15 to 0.4 of it, and some lie between.", "The hybrid's gaps of these glasses can miss those of real films by about 2 eV either way. Silica's is 9.9 eV against a measured 8.9 (Afanas'ev and Stesmans, 2000), and MgO's barriers on GaN are 2.3 eV for holes and 0.1 for electrons, against a measured 1.2 and 2.8 (Supardan and colleagues, 2019)."], "why_null": "On GaN, this method put the conduction edge about 3 eV too low for MgO, and 1.5 eV too high for an oxide of Al and Ti, so it gives no barrier for electrons for insulators like those.", "against_photoemission": "This very pair wasn't compared. In the check's MgO on GaN, the insulator's conduction edge over the channel's valence edge is 2.91 eV below one group's measured value, and the barrier for holes is 1.12 eV above one group's measured value. This design may miss by another amount.", "quench_ps": 13.8, "partly_crystallised": false, "strongest_bragg_peak_of_the_cations": 0.159, "barriers_ev": {"electrons": null, "holes": 1.999}, "r2scan_gap_at_one_k_point_ev": 1.904, "largest_force_left_ev_angstrom": 0.054, "structure_from_learned_potential": {"lattice_angstrom": [[9.567, 5.524, 0.0], [-9.567, 5.524, 0.0], [0.0, 0.0, 47.896]], "sites_fractional": [["Ga", 0.998, 0.4972, 0.5857], ["Ga", 0.1634, 0.8291, 0.5882], ["Ga", 0.9943, 0.9973, 0.5862], ["Ga", 0.1649, 0.3333, 0.5863], ["Ga", 0.3321, 0.6664, 0.585], ["Ga", 0.325, 0.162, 0.5853], ["Ga", 0.4967, 0.4994, 0.5827], ["Ga", 0.6664, 0.8362, 0.5854], ["Ga", 0.501, 0.0067, 0.5839], ["Ga", 0.6613, 0.3266, 0.5836], ["Ga", 0.8286, 0.6645, 0.5866], ["Ga", 0.8337, 0.167, 0.5867], ["N", 0.1642, 0.665, 0.5726], ["N", 0.3284, 0.9959, 0.5729], ["N", 0.16, 0.1643, 0.5722], ["N", 0.3297, 0.4998, 0.5715], ["N", 0.4986, 0.8363, 0.5729], ["N", 0.4962, 0.3295, 0.5717], ["N", 0.6661, 0.6687, 0.5721], ["N", 0.8313, 0.9999, 0.5721], ["N", 0.6686, 0.167, 0.5711], ["N", 0.8288, 0.4974, 0.5734], ["N", 0.9971, 0.8303, 0.5735], ["N", 0.999, 0.333, 0.5722], ["Ga", 0.1663, 0.6668, 0.5319], ["Ga", 0.3319, 0.9989, 0.5318], ["Ga", 0.1654, 0.1665, 0.5317], ["Ga", 0.3319, 0.4996, 0.5311], ["Ga", 0.5, 0.8335, 0.5316], ["Ga", 0.4992, 0.3323, 0.5311], ["Ga", 0.6675, 0.6677, 0.5314], ["Ga", 0.8336, 0.0004, 0.5316], ["Ga", 0.6678, 0.1667, 0.5308], ["Ga", 0.8333, 0.5002, 0.5318], ["Ga", 0.0001, 0.8332, 0.5323], ["Ga", 1.0, 0.3331, 0.5318], ["N", 0.0, 0.5, 0.5182], ["N", 0.1667, 0.8333, 0.5182], ["N", 0.0, 0.0, 0.5182], ["N", 0.1667, 0.3333, 0.5182], ["N", 0.3333, 0.6667, 0.5182], ["N", 0.3333, 0.1667, 0.5182], ["N", 0.5, 0.5, 0.5182], ["N", 0.6667, 0.8333, 0.5182], ["N", 0.5, 0.0, 0.5182], ["N", 0.6667, 0.3333, 0.5182], ["N", 0.8333, 0.6667, 0.5182], ["N", 0.8333, 0.1667, 0.5182], ["Ga", 0.0, 0.5, 0.4774], ["Ga", 0.1667, 0.8333, 0.4774], ["Ga", 0.0, 0.0, 0.4774], ["Ga", 0.1667, 0.3333, 0.4774], ["Ga", 0.3333, 0.6667, 0.4774], ["Ga", 0.3333, 0.1667, 0.4774], ["Ga", 0.5, 0.5, 0.4774], ["Ga", 0.6667, 0.8333, 0.4774], ["Ga", 0.5, 0.0, 0.4774], ["Ga", 0.6667, 0.3333, 0.4774], ["Ga", 0.8333, 0.6667, 0.4774], ["Ga", 0.8333, 0.1667, 0.4774], ["N", 0.1667, 0.6667, 0.464], ["N", 0.3333, 1.0, 0.464], ["N", 0.1667, 0.1667, 0.464], ["N", 0.3333, 0.5, 0.464], ["N", 0.5, 0.8333, 0.464], ["N", 0.5, 0.3333, 0.464], ["N", 0.6667, 0.6667, 0.464], ["N", 0.8333, 1.0, 0.464], ["N", 0.6667, 0.1667, 0.464], ["N", 0.8333, 0.5, 0.464], ["N", 0.0, 0.8333, 0.464], ["N", 1.0, 0.3333, 0.464], ["Ga", 0.1667, 0.6667, 0.4231], ["Ga", 0.3333, 1.0, 0.4231], ["Ga", 0.1667, 0.1667, 0.4231], ["Ga", 0.3333, 0.5, 0.4231], ["Ga", 0.5, 0.8333, 0.4231], ["Ga", 0.5, 0.3333, 0.4231], ["Ga", 0.6667, 0.6667, 0.4231], ["Ga", 0.8333, 1.0, 0.4231], ["Ga", 0.6667, 0.1667, 0.4231], ["Ga", 0.8333, 0.5, 0.4231], ["Ga", 0.0, 0.8333, 0.4231], ["Ga", 1.0, 0.3333, 0.4231], ["N", 0.0, 0.5, 0.4098], ["N", 0.1667, 0.8333, 0.4098], ["N", 0.0, 0.0, 0.4098], ["N", 0.1667, 0.3333, 0.4098], ["N", 0.3333, 0.6667, 0.4098], ["N", 0.3333, 0.1667, 0.4098], ["N", 0.5, 0.5, 0.4098], ["N", 0.6667, 0.8333, 0.4098], ["N", 0.5, 0.0, 0.4098], ["N", 0.6667, 0.3333, 0.4098], ["N", 0.8333, 0.6667, 0.4098], ["N", 0.8333, 0.1667, 0.4098], ["Ga", 0.0, 0.5, 0.3689], ["Ga", 0.1667, 0.8333, 0.3689], ["Ga", 0.0, 0.0, 0.3689], ["Ga", 0.1667, 0.3333, 0.3689], ["Ga", 0.3333, 0.6667, 0.3689], ["Ga", 0.3333, 0.1667, 0.3689], ["Ga", 0.5, 0.5, 0.3689], ["Ga", 0.6667, 0.8333, 0.3689], ["Ga", 0.5, 0.0, 0.3689], ["Ga", 0.6667, 0.3333, 0.3689], ["Ga", 0.8333, 0.6667, 0.3689], ["Ga", 0.8333, 0.1667, 0.3689], ["N", 0.1667, 0.6667, 0.3555], ["N", 0.3333, 1.0, 0.3555], ["N", 0.1667, 0.1667, 0.3555], ["N", 0.3333, 0.5, 0.3555], ["N", 0.5, 0.8333, 0.3555], ["N", 0.5, 0.3333, 0.3555], ["N", 0.6667, 0.6667, 0.3555], ["N", 0.8333, 1.0, 0.3555], ["N", 0.6667, 0.1667, 0.3555], ["N", 0.8333, 0.5, 0.3555], ["N", 0.0, 0.8333, 0.3555], ["N", 1.0, 0.3333, 0.3555], ["H", 0.3333, 1.0, 0.3342], ["H", 0.1667, 0.1667, 0.3342], ["H", 0.3333, 0.5, 0.3342], ["H", 0.5, 0.8333, 0.3342], ["H", 0.6667, 0.6667, 0.3342], ["H", 0.6667, 0.1667, 0.3342], ["H", 0.8333, 0.5, 0.3342], ["H", 0.0, 0.8333, 0.3342], ["H", 1.0, 0.3333, 0.3342], ["Ga", 0.9982, 0.4969, 0.9978], ["Ga", 0.1693, 0.8311, 0.997], ["Ga", 0.0029, 0.0008, 0.0016], ["Ga", 0.1665, 0.3296, 0.0017], ["Ga", 0.336, 0.662, 0.9991], ["Ga", 0.334, 0.1632, 0.0015], ["Ga", 0.4994, 0.4941, 0.0009], ["Ga", 0.6679, 0.8281, 0.0007], ["Ga", 0.5017, 0.9992, 0.9996], ["Ga", 0.663, 0.3346, 0.0008], ["Ga", 0.8335, 0.6696, 0.9998], ["Ga", 0.8311, 0.1629, 0.9989], ["N", 0.1672, 0.6638, 0.0118], ["N", 0.3325, 0.9955, 0.0131], ["N", 0.167, 0.1647, 0.0153], ["N", 0.3335, 0.4962, 0.0136], ["N", 0.502, 0.8308, 0.013], ["N", 0.4967, 0.3285, 0.015], ["N", 0.6652, 0.6618, 0.0141], ["N", 0.834, 0.9967, 0.0133], ["N", 0.6672, 0.1689, 0.0133], ["N", 0.8341, 0.502, 0.0121], ["N", 0.0044, 0.8336, 0.0128], ["N", 0.9993, 0.3317, 0.0125], ["Ga", 0.1667, 0.6666, 0.0531], ["Ga", 0.3329, 0.9988, 0.0538], ["Ga", 0.167, 0.1665, 0.0552], ["Ga", 0.3336, 0.5, 0.0543], ["Ga", 0.5001, 0.833, 0.0538], ["Ga", 0.4996, 0.3326, 0.055], ["Ga", 0.6667, 0.6661, 0.0545], ["Ga", 0.8335, 0.9999, 0.0542], ["Ga", 0.6666, 0.1668, 0.0539], ["Ga", 0.8339, 0.5005, 0.0536], ["Ga", 0.0015, 0.8334, 0.0538], ["Ga", 0.9996, 0.3334, 0.0537], ["N", 0.0, 0.5, 0.0676], ["N", 0.1667, 0.8333, 0.0676], ["N", 0.0, 0.0, 0.0676], ["N", 0.1667, 0.3333, 0.0676], ["N", 0.3333, 0.6667, 0.0676], ["N", 0.3333, 0.1667, 0.0676], ["N", 0.5, 0.5, 0.0676], ["N", 0.6667, 0.8333, 0.0676], ["N", 0.5, 0.0, 0.0676], ["N", 0.6667, 0.3333, 0.0676], ["N", 0.8333, 0.6667, 0.0676], ["N", 0.8333, 0.1667, 0.0676], ["Ga", 0.0, 0.5, 0.1084], ["Ga", 0.1667, 0.8333, 0.1084], ["Ga", 0.0, 0.0, 0.1084], ["Ga", 0.1667, 0.3333, 0.1084], ["Ga", 0.3333, 0.6667, 0.1084], ["Ga", 0.3333, 0.1667, 0.1084], ["Ga", 0.5, 0.5, 0.1084], ["Ga", 0.6667, 0.8333, 0.1084], ["Ga", 0.5, 0.0, 0.1084], ["Ga", 0.6667, 0.3333, 0.1084], ["Ga", 0.8333, 0.6667, 0.1084], ["Ga", 0.8333, 0.1667, 0.1084], ["N", 0.1667, 0.6667, 0.1218], ["N", 0.3333, 1.0, 0.1218], ["N", 0.1667, 0.1667, 0.1218], ["N", 0.3333, 0.5, 0.1218], ["N", 0.5, 0.8333, 0.1218], ["N", 0.5, 0.3333, 0.1218], ["N", 0.6667, 0.6667, 0.1218], ["N", 0.8333, 1.0, 0.1218], ["N", 0.6667, 0.1667, 0.1218], ["N", 0.8333, 0.5, 0.1218], ["N", 0.0, 0.8333, 0.1218], ["N", 1.0, 0.3333, 0.1218], ["Ga", 0.1667, 0.6667, 0.1627], ["Ga", 0.3333, 1.0, 0.1627], ["Ga", 0.1667, 0.1667, 0.1627], ["Ga", 0.3333, 0.5, 0.1627], ["Ga", 0.5, 0.8333, 0.1627], ["Ga", 0.5, 0.3333, 0.1627], ["Ga", 0.6667, 0.6667, 0.1627], ["Ga", 0.8333, 1.0, 0.1627], ["Ga", 0.6667, 0.1667, 0.1627], ["Ga", 0.8333, 0.5, 0.1627], ["Ga", 0.0, 0.8333, 0.1627], ["Ga", 1.0, 0.3333, 0.1627], ["N", 0.0, 0.5, 0.176], ["N", 0.1667, 0.8333, 0.176], ["N", 0.0, 0.0, 0.176], ["N", 0.1667, 0.3333, 0.176], ["N", 0.3333, 0.6667, 0.176], ["N", 0.3333, 0.1667, 0.176], ["N", 0.5, 0.5, 0.176], ["N", 0.6667, 0.8333, 0.176], ["N", 0.5, 0.0, 0.176], ["N", 0.6667, 0.3333, 0.176], ["N", 0.8333, 0.6667, 0.176], ["N", 0.8333, 0.1667, 0.176], ["Ga", 0.0, 0.5, 0.2169], ["Ga", 0.1667, 0.8333, 0.2169], ["Ga", 0.0, 0.0, 0.2169], ["Ga", 0.1667, 0.3333, 0.2169], ["Ga", 0.3333, 0.6667, 0.2169], ["Ga", 0.3333, 0.1667, 0.2169], ["Ga", 0.5, 0.5, 0.2169], ["Ga", 0.6667, 0.8333, 0.2169], ["Ga", 0.5, 0.0, 0.2169], ["Ga", 0.6667, 0.3333, 0.2169], ["Ga", 0.8333, 0.6667, 0.2169], ["Ga", 0.8333, 0.1667, 0.2169], ["N", 0.1667, 0.6667, 0.2303], ["N", 0.3333, 1.0, 0.2303], ["N", 0.1667, 0.1667, 0.2303], ["N", 0.3333, 0.5, 0.2303], ["N", 0.5, 0.8333, 0.2303], ["N", 0.5, 0.3333, 0.2303], ["N", 0.6667, 0.6667, 0.2303], ["N", 0.8333, 1.0, 0.2303], ["N", 0.6667, 0.1667, 0.2303], ["N", 0.8333, 0.5, 0.2303], ["N", 0.0, 0.8333, 0.2303], ["N", 1.0, 0.3333, 0.2303], ["H", 0.3333, 1.0, 0.2516], ["H", 0.1667, 0.1667, 0.2516], ["H", 0.3333, 0.5, 0.2516], ["H", 0.5, 0.8333, 0.2516], ["H", 0.6667, 0.6667, 0.2516], ["H", 0.6667, 0.1667, 0.2516], ["H", 0.8333, 0.5, 0.2516], ["H", 0.0, 0.8333, 0.2516], ["H", 1.0, 0.3333, 0.2516], ["O", 0.1501, 0.9561, 0.7525], ["O", 0.3202, 0.1718, 0.7845], ["B", 0.3386, 0.778, 0.7745], ["O", 0.659, 0.9643, 0.9156], ["O", 0.859, 0.0898, 0.8882], ["O", 0.2239, 0.5574, 0.7184], ["O", 0.1976, 0.2747, 0.7614], ["Mg", 0.5747, 0.4903, 0.7971], ["B", 0.9897, 0.4284, 0.9346], ["O", 0.9973, 0.724, 0.7386], ["O", 0.865, 0.3375, 0.9225], ["O", 0.5473, 0.5058, 0.7116], ["Mg", 0.6233, 0.3481, 0.8543], ["O", 0.9848, 0.9878, 0.6252], ["O", 0.8437, 0.7233, 0.9626], ["Mg", 0.808, 0.7135, 0.7652], ["Mg", 0.6723, 0.1901, 0.943], ["B", 0.605, 0.2312, 0.8036], ["O", 0.5395, 0.1616, 0.6654], ["O", 0.6427, 0.9031, 0.8679], ["Mg", 0.8118, 0.3996, 0.7589], ["O", 0.7821, 0.7869, 0.7295], ["O", 0.9029, 0.9556, 0.8337], ["O", 0.6636, 0.2278, 0.778], ["O", 0.3917, 0.434, 0.826], ["O", 0.5441, 0.8149, 0.7188], ["Mg", 0.1417, 0.4076, 0.7489], ["Mg", 0.3025, 0.3445, 0.8642], ["B", 0.7854, 0.7938, 0.9496], ["B", 0.1791, 0.1681, 0.9614], ["O", 0.5011, 0.3865, 0.8747], ["Mg", 0.1641, 0.6468, 0.6409], ["O", 0.6954, 0.9294, 0.6797], ["O", 0.1961, 0.9817, 0.9093], ["O", 0.7605, 0.4007, 0.7173], ["O", 0.9319, 0.3713, 0.853], ["Mg", 0.336, 0.5075, 0.6428], ["O", 0.2, 0.7117, 0.7771], ["O", 0.168, 0.4992, 0.6692], ["B", 0.0633, 0.0008, 0.6885], ["Mg", 0.199, 0.6689, 0.9404], ["Mg", 0.6584, 0.2012, 0.702], ["B", 0.1243, 0.8405, 0.7353], ["O", 0.7277, 0.5146, 0.7659], ["O", 0.4455, 0.3943, 0.7648], ["Mg", 0.8254, 0.0106, 0.6451], ["B", 0.5714, 0.4099, 0.9497], ["O", 0.6796, 0.8144, 0.9613], ["Mg", 0.2886, 0.4659, 0.9385], ["O", 0.0241, 0.0762, 0.7086], ["O", 0.171, 0.3395, 0.6249], ["B", 0.5124, 0.1404, 0.8898], ["O", 0.5784, 0.4179, 0.9211], ["O", 0.3394, 0.6749, 0.6241], ["O", 0.8549, 0.5707, 0.6799], ["B", 0.0431, 0.1963, 0.6937], ["B", 0.8612, 0.1835, 0.7452], ["O", 0.8357, 0.3511, 0.6742], ["Mg", 0.3608, 0.0381, 0.748], ["Mg", 0.7754, 0.9567, 0.721], ["O", 0.9914, 0.4918, 0.6245], ["Mg", 0.4464, 0.8027, 0.8815], ["B", 0.1688, 0.4677, 0.6966], ["Mg", 0.5982, 0.0265, 0.7863], ["O", 0.5076, 0.1311, 0.9173], ["O", 0.9712, 0.8686, 0.681], ["O", 0.4271, 0.3546, 0.6734], ["Mg", 0.5776, 0.6665, 0.7334], ["Mg", 0.6449, 0.6659, 0.6393], ["O", 0.2268, 0.9638, 0.8121], ["O", 0.6339, 0.3403, 0.9624], ["O", 0.6622, 0.8395, 0.6245], ["O", 0.1695, 0.8271, 0.958], ["O", 0.3659, 0.422, 0.9065], ["B", 0.5492, 0.753, 0.7843], ["O", 0.1151, 0.3179, 0.856], ["Mg", 0.4988, 0.8545, 0.6387], ["Mg", 0.3717, 0.9766, 0.8376], ["Mg", 0.1, 0.8053, 0.7868], ["O", 0.1428, 0.8008, 0.6263], ["Mg", 0.3454, 0.97, 0.9348], ["B", 0.5634, 0.8565, 0.6908], ["B", 0.066, 0.4077, 0.8497], ["B", 0.2894, 0.6478, 0.8451], ["B", 0.8242, 0.4442, 0.6917], ["O", 0.0007, 0.5058, 0.9594], ["O", 0.186, 0.2972, 0.963], ["O", 0.5279, 0.0373, 0.6234], ["B", 0.4937, 0.4865, 0.6856], ["O", 0.883, 0.0795, 0.7556], ["O", 0.4428, 0.8315, 0.6773], ["O", 0.6099, 0.6807, 0.7743], ["O", 0.1926, 0.1263, 0.8714], ["O", 0.8553, 0.8672, 0.9266], ["O", 0.4193, 0.917, 0.7665], ["O", 0.1196, 0.4737, 0.923], ["B", 0.32, 0.2881, 0.7706], ["O", 0.5039, 0.5972, 0.6702], ["O", 0.8389, 0.1688, 0.6242], ["O", 0.3188, 0.1703, 0.6229], ["O", 0.6064, 0.6398, 0.831], ["O", 0.9393, 0.3227, 0.7532], ["O", 0.8135, 0.6524, 0.6263], ["O", 0.1598, 0.5443, 0.839], ["O", 0.5017, 0.9955, 0.9619], ["B", 0.9671, 0.9384, 0.8116], ["B", 0.5698, 0.1596, 0.6382], ["O", 0.1887, 0.0781, 0.6763], ["B", 0.7187, 0.982, 0.89], ["O", 0.0449, 0.048, 0.9615], ["O", 0.0864, 0.0629, 0.8009], ["O", 0.3495, 0.649, 0.961], ["B", 0.248, 0.0605, 0.8862], ["Mg", 0.0423, 0.8856, 0.9383], ["O", 0.4092, 0.701, 0.7765], ["Mg", 0.0103, 0.1146, 0.8616], ["Mg", 0.8245, 0.4799, 0.642], ["Mg", 0.836, 0.2655, 0.8847], ["O", 0.4003, 0.6227, 0.8536], ["O", 0.5076, 0.473, 0.963], ["O", 0.6366, 0.2974, 0.6245], ["Mg", 0.3374, 0.7641, 0.7139], ["O", 0.3303, 0.787, 0.8475], ["Mg", 0.0559, 0.0759, 0.7573], ["O", 0.9307, 0.8191, 0.7967], ["Mg", 0.5784, 0.3861, 0.7378], ["O", 0.8106, 0.1464, 0.9619], ["O", 0.2935, 0.1518, 0.9629], ["O", 0.236, 0.8631, 0.7193], ["O", 0.4812, 0.1843, 0.7221], ["O", 0.6345, 0.204, 0.8749], ["Mg", 0.9862, 0.3288, 0.6457], ["Mg", 0.9932, 0.8253, 0.6413], ["O", 0.62, 0.8729, 0.7995], ["O", 0.381, 0.077, 0.8741], ["O", 0.1108, 0.3254, 0.7064], ["B", 0.2153, 0.0684, 0.8004], ["B", 0.4672, 0.5628, 0.8365], ["Mg", 0.4786, 0.3324, 0.636], ["Mg", 0.1531, 0.16, 0.6405], ["Mg", 0.8496, 0.0423, 0.9348], ["B", 0.4824, 0.4121, 0.9018], ["O", 0.3575, 0.8036, 0.9161], ["O", 0.6157, 0.349, 0.8149], ["O", 0.7599, 0.1349, 0.7246], ["O", 0.5387, 0.1032, 0.8171], ["Mg", 0.3847, 0.166, 0.6872], ["O", 0.9979, 0.1759, 0.6673], ["Mg", 0.8729, 0.7097, 0.7075], ["Mg", 0.6964, 0.8407, 0.8346], ["Mg", 0.512, 0.8385, 0.9434], ["O", 0.4955, 0.501, 0.6207]]}, "structure_after_r2scan": {"lattice_angstrom": [[9.567, 5.524, 0.0], [-9.567, 5.524, 0.0], [0.0, 0.0, 47.896]], "sites_fractional": [["Ga", 0.9997, 0.499, 0.5859], ["Ga", 0.1645, 0.8304, 0.5883], ["Ga", 0.9958, 0.9991, 0.5864], ["Ga", 0.1665, 0.3352, 0.5864], ["Ga", 0.3338, 0.6684, 0.5852], ["Ga", 0.3264, 0.1638, 0.5856], ["Ga", 0.4981, 0.501, 0.583], ["Ga", 0.6679, 0.838, 0.5856], ["Ga", 0.5024, 0.0086, 0.5844], ["Ga", 0.6628, 0.3284, 0.5838], ["Ga", 0.8301, 0.6664, 0.5867], ["Ga", 0.8352, 0.169, 0.5868], ["N", 0.1658, 0.6668, 0.5727], ["N", 0.3299, 0.9977, 0.5731], ["N", 0.1615, 0.166, 0.5724], ["N", 0.3315, 0.5018, 0.5717], ["N", 0.5002, 0.8384, 0.573], ["N", 0.4977, 0.3312, 0.5718], ["N", 0.6673, 0.6703, 0.5722], ["N", 0.8327, 0.0017, 0.5722], ["N", 0.6697, 0.1686, 0.5713], ["N", 0.8303, 0.4992, 0.5735], ["N", 0.9985, 0.832, 0.5735], ["N", 0.0006, 0.3348, 0.5723], ["Ga", 0.1665, 0.667, 0.532], ["Ga", 0.3321, 0.9991, 0.532], ["Ga", 0.1655, 0.1667, 0.5318], ["Ga", 0.332, 0.4998, 0.5313], ["Ga", 0.5002, 0.8339, 0.5317], ["Ga", 0.4994, 0.3325, 0.5312], ["Ga", 0.6677, 0.6679, 0.5315], ["Ga", 0.8338, 0.0007, 0.5318], ["Ga", 0.6679, 0.1668, 0.531], ["Ga", 0.8334, 0.5004, 0.5319], ["Ga", 0.0002, 0.8335, 0.5324], ["Ga", 0.0002, 0.3333, 0.5319], ["N", 0.0, 0.5, 0.5182], ["N", 0.1667, 0.8333, 0.5182], ["N", 0.0, 0.0, 0.5182], ["N", 0.1667, 0.3333, 0.5182], ["N", 0.3333, 0.6667, 0.5182], ["N", 0.3333, 0.1667, 0.5182], ["N", 0.5, 0.5, 0.5182], ["N", 0.6667, 0.8333, 0.5182], ["N", 0.5, 0.0, 0.5182], ["N", 0.6667, 0.3333, 0.5182], ["N", 0.8333, 0.6667, 0.5182], ["N", 0.8333, 0.1667, 0.5182], ["Ga", 0.0, 0.5, 0.4774], ["Ga", 0.1667, 0.8333, 0.4774], ["Ga", 0.0, 0.0, 0.4774], ["Ga", 0.1667, 0.3333, 0.4774], ["Ga", 0.3333, 0.6667, 0.4774], ["Ga", 0.3333, 0.1667, 0.4774], ["Ga", 0.5, 0.5, 0.4774], ["Ga", 0.6667, 0.8333, 0.4774], ["Ga", 0.5, 0.0, 0.4774], ["Ga", 0.6667, 0.3333, 0.4774], ["Ga", 0.8333, 0.6667, 0.4774], ["Ga", 0.8333, 0.1667, 0.4774], ["N", 0.1667, 0.6667, 0.464], ["N", 0.3333, 1.0, 0.464], ["N", 0.1667, 0.1667, 0.464], ["N", 0.3333, 0.5, 0.464], ["N", 0.5, 0.8333, 0.464], ["N", 0.5, 0.3333, 0.464], ["N", 0.6667, 0.6667, 0.464], ["N", 0.8333, 1.0, 0.464], ["N", 0.6667, 0.1667, 0.464], ["N", 0.8333, 0.5, 0.464], ["N", 0.0, 0.8333, 0.464], ["N", 1.0, 0.3333, 0.464], ["Ga", 0.1667, 0.6667, 0.4231], ["Ga", 0.3333, 1.0, 0.4231], ["Ga", 0.1667, 0.1667, 0.4231], ["Ga", 0.3333, 0.5, 0.4231], ["Ga", 0.5, 0.8333, 0.4231], ["Ga", 0.5, 0.3333, 0.4231], ["Ga", 0.6667, 0.6667, 0.4231], ["Ga", 0.8333, 1.0, 0.4231], ["Ga", 0.6667, 0.1667, 0.4231], ["Ga", 0.8333, 0.5, 0.4231], ["Ga", 0.0, 0.8333, 0.4231], ["Ga", 1.0, 0.3333, 0.4231], ["N", 0.0, 0.5, 0.4098], ["N", 0.1667, 0.8333, 0.4098], ["N", 0.0, 0.0, 0.4098], ["N", 0.1667, 0.3333, 0.4098], ["N", 0.3333, 0.6667, 0.4098], ["N", 0.3333, 0.1667, 0.4098], ["N", 0.5, 0.5, 0.4098], ["N", 0.6667, 0.8333, 0.4098], ["N", 0.5, 0.0, 0.4098], ["N", 0.6667, 0.3333, 0.4098], ["N", 0.8333, 0.6667, 0.4098], ["N", 0.8333, 0.1667, 0.4098], ["Ga", 0.0, 0.5, 0.3689], ["Ga", 0.1667, 0.8333, 0.3689], ["Ga", 0.0, 0.0, 0.3689], ["Ga", 0.1667, 0.3333, 0.3689], ["Ga", 0.3333, 0.6667, 0.3689], ["Ga", 0.3333, 0.1667, 0.3689], ["Ga", 0.5, 0.5, 0.3689], ["Ga", 0.6667, 0.8333, 0.3689], ["Ga", 0.5, 0.0, 0.3689], ["Ga", 0.6667, 0.3333, 0.3689], ["Ga", 0.8333, 0.6667, 0.3689], ["Ga", 0.8333, 0.1667, 0.3689], ["N", 0.1667, 0.6667, 0.3555], ["N", 0.3333, 1.0, 0.3555], ["N", 0.1667, 0.1667, 0.3555], ["N", 0.3333, 0.5, 0.3555], ["N", 0.5, 0.8333, 0.3555], ["N", 0.5, 0.3333, 0.3555], ["N", 0.6667, 0.6667, 0.3555], ["N", 0.8333, 1.0, 0.3555], ["N", 0.6667, 0.1667, 0.3555], ["N", 0.8333, 0.5, 0.3555], ["N", 0.0, 0.8333, 0.3555], ["N", 1.0, 0.3333, 0.3555], ["H", 0.3333, 1.0, 0.3342], ["H", 0.1667, 0.1667, 0.3342], ["H", 0.3333, 0.5, 0.3342], ["H", 0.5, 0.8333, 0.3342], ["H", 0.6667, 0.6667, 0.3342], ["H", 0.6667, 0.1667, 0.3342], ["H", 0.8333, 0.5, 0.3342], ["H", 0.0, 0.8333, 0.3342], ["H", 1.0, 0.3333, 0.3342], ["Ga", 0.999, 0.498, 0.9981], ["Ga", 0.1697, 0.8318, 0.997], ["Ga", 0.004, 0.0021, 0.0016], ["Ga", 0.1676, 0.3307, 0.0018], ["Ga", 0.3367, 0.663, 0.9992], ["Ga", 0.3346, 0.164, 0.0016], ["Ga", 0.5006, 0.495, 0.0009], ["Ga", 0.6687, 0.8288, 0.0007], ["Ga", 0.5023, 0.9999, 0.9997], ["Ga", 0.6638, 0.3356, 0.0009], ["Ga", 0.8343, 0.6706, 0.9998], ["Ga", 0.8315, 0.1634, 0.9989], ["N", 0.1681, 0.6648, 0.0119], ["N", 0.333, 0.9962, 0.0131], ["N", 0.168, 0.1659, 0.0154], ["N", 0.3346, 0.4971, 0.0135], ["N", 0.503, 0.8315, 0.013], ["N", 0.4975, 0.3293, 0.0151], ["N", 0.6661, 0.6628, 0.0141], ["N", 0.8349, 0.9975, 0.0132], ["N", 0.6679, 0.1698, 0.0133], ["N", 0.8349, 0.5029, 0.0122], ["N", 0.0052, 0.8347, 0.0127], ["N", 0.0001, 0.3323, 0.0124], ["Ga", 0.1669, 0.6668, 0.053], ["Ga", 0.3329, 0.9988, 0.0538], ["Ga", 0.167, 0.1667, 0.0552], ["Ga", 0.3338, 0.5001, 0.0542], ["Ga", 0.5003, 0.8331, 0.0538], ["Ga", 0.4996, 0.3327, 0.0549], ["Ga", 0.6667, 0.6662, 0.0544], ["Ga", 0.8335, 1.0, 0.0541], ["Ga", 0.6666, 0.167, 0.0538], ["Ga", 0.8339, 0.5007, 0.0536], ["Ga", 0.0015, 0.8335, 0.0537], ["Ga", 0.9996, 0.3334, 0.0536], ["N", 0.0, 0.5, 0.0676], ["N", 0.1667, 0.8333, 0.0676], ["N", 0.0, 0.0, 0.0676], ["N", 0.1667, 0.3333, 0.0676], ["N", 0.3333, 0.6667, 0.0676], ["N", 0.3333, 0.1667, 0.0676], ["N", 0.5, 0.5, 0.0676], ["N", 0.6667, 0.8333, 0.0676], ["N", 0.5, 0.0, 0.0676], ["N", 0.6667, 0.3333, 0.0676], ["N", 0.8333, 0.6667, 0.0676], ["N", 0.8333, 0.1667, 0.0676], ["Ga", 0.0, 0.5, 0.1084], ["Ga", 0.1667, 0.8333, 0.1084], ["Ga", 0.0, 0.0, 0.1084], ["Ga", 0.1667, 0.3333, 0.1084], ["Ga", 0.3333, 0.6667, 0.1084], ["Ga", 0.3333, 0.1667, 0.1084], ["Ga", 0.5, 0.5, 0.1084], ["Ga", 0.6667, 0.8333, 0.1084], ["Ga", 0.5, 0.0, 0.1084], ["Ga", 0.6667, 0.3333, 0.1084], ["Ga", 0.8333, 0.6667, 0.1084], ["Ga", 0.8333, 0.1667, 0.1084], ["N", 0.1667, 0.6667, 0.1218], ["N", 0.3333, 1.0, 0.1218], ["N", 0.1667, 0.1667, 0.1218], ["N", 0.3333, 0.5, 0.1218], ["N", 0.5, 0.8333, 0.1218], ["N", 0.5, 0.3333, 0.1218], ["N", 0.6667, 0.6667, 0.1218], ["N", 0.8333, 1.0, 0.1218], ["N", 0.6667, 0.1667, 0.1218], ["N", 0.8333, 0.5, 0.1218], ["N", 0.0, 0.8333, 0.1218], ["N", 1.0, 0.3333, 0.1218], ["Ga", 0.1667, 0.6667, 0.1627], ["Ga", 0.3333, 1.0, 0.1627], ["Ga", 0.1667, 0.1667, 0.1627], ["Ga", 0.3333, 0.5, 0.1627], ["Ga", 0.5, 0.8333, 0.1627], ["Ga", 0.5, 0.3333, 0.1627], ["Ga", 0.6667, 0.6667, 0.1627], ["Ga", 0.8333, 1.0, 0.1627], ["Ga", 0.6667, 0.1667, 0.1627], ["Ga", 0.8333, 0.5, 0.1627], ["Ga", 0.0, 0.8333, 0.1627], ["Ga", 1.0, 0.3333, 0.1627], ["N", 0.0, 0.5, 0.176], ["N", 0.1667, 0.8333, 0.176], ["N", 0.0, 0.0, 0.176], ["N", 0.1667, 0.3333, 0.176], ["N", 0.3333, 0.6667, 0.176], ["N", 0.3333, 0.1667, 0.176], ["N", 0.5, 0.5, 0.176], ["N", 0.6667, 0.8333, 0.176], ["N", 0.5, 0.0, 0.176], ["N", 0.6667, 0.3333, 0.176], ["N", 0.8333, 0.6667, 0.176], ["N", 0.8333, 0.1667, 0.176], ["Ga", 0.0, 0.5, 0.2169], ["Ga", 0.1667, 0.8333, 0.2169], ["Ga", 0.0, 0.0, 0.2169], ["Ga", 0.1667, 0.3333, 0.2169], ["Ga", 0.3333, 0.6667, 0.2169], ["Ga", 0.3333, 0.1667, 0.2169], ["Ga", 0.5, 0.5, 0.2169], ["Ga", 0.6667, 0.8333, 0.2169], ["Ga", 0.5, 0.0, 0.2169], ["Ga", 0.6667, 0.3333, 0.2169], ["Ga", 0.8333, 0.6667, 0.2169], ["Ga", 0.8333, 0.1667, 0.2169], ["N", 0.1667, 0.6667, 0.2303], ["N", 0.3333, 1.0, 0.2303], ["N", 0.1667, 0.1667, 0.2303], ["N", 0.3333, 0.5, 0.2303], ["N", 0.5, 0.8333, 0.2303], ["N", 0.5, 0.3333, 0.2303], ["N", 0.6667, 0.6667, 0.2303], ["N", 0.8333, 1.0, 0.2303], ["N", 0.6667, 0.1667, 0.2303], ["N", 0.8333, 0.5, 0.2303], ["N", 0.0, 0.8333, 0.2303], ["N", 1.0, 0.3333, 0.2303], ["H", 0.3333, 1.0, 0.2516], ["H", 0.1667, 0.1667, 0.2516], ["H", 0.3333, 0.5, 0.2516], ["H", 0.5, 0.8333, 0.2516], ["H", 0.6667, 0.6667, 0.2516], ["H", 0.6667, 0.1667, 0.2516], ["H", 0.8333, 0.5, 0.2516], ["H", 0.0, 0.8333, 0.2516], ["H", 1.0, 0.3333, 0.2516], ["O", 0.1599, 0.9703, 0.7526], ["O", 0.328, 0.1859, 0.7853], ["B", 0.3461, 0.7907, 0.775], ["O", 0.6591, 0.9635, 0.9154], ["O", 0.8617, 0.0958, 0.8889], ["O", 0.2277, 0.5642, 0.7183], ["O", 0.2051, 0.2856, 0.7613], ["Mg", 0.5823, 0.504, 0.7974], ["B", 0.9892, 0.4298, 0.935], ["O", 0.0068, 0.7388, 0.7387], ["O", 0.864, 0.3389, 0.9231], ["O", 0.5514, 0.5131, 0.7118], ["Mg", 0.6225, 0.3499, 0.8543], ["O", 0.9879, 0.9914, 0.6254], ["O", 0.8444, 0.7244, 0.9627], ["Mg", 0.8144, 0.7265, 0.7653], ["Mg", 0.6729, 0.1919, 0.9431], ["B", 0.6108, 0.2447, 0.8037], ["O", 0.543, 0.1681, 0.6655], ["O", 0.6471, 0.9128, 0.8673], ["Mg", 0.8203, 0.4115, 0.7595], ["O", 0.785, 0.794, 0.7292], ["O", 0.9098, 0.9654, 0.8343], ["O", 0.667, 0.2397, 0.7778], ["O", 0.3939, 0.4426, 0.8262], ["O", 0.548, 0.8225, 0.719], ["Mg", 0.1477, 0.4177, 0.7495], ["Mg", 0.3064, 0.353, 0.8642], ["B", 0.7864, 0.795, 0.9497], ["B", 0.1807, 0.1699, 0.9615], ["O", 0.5048, 0.3948, 0.8747], ["Mg", 0.168, 0.6511, 0.6414], ["O", 0.6971, 0.936, 0.6796], ["O", 0.1997, 0.9873, 0.9096], ["O", 0.7682, 0.4118, 0.7174], ["O", 0.9348, 0.3805, 0.8534], ["Mg", 0.3387, 0.5112, 0.6431], ["O", 0.2073, 0.7241, 0.7774], ["O", 0.1707, 0.504, 0.6693], ["B", 0.0673, 0.0078, 0.6888], ["Mg", 0.1994, 0.671, 0.94], ["Mg", 0.6649, 0.2117, 0.7024], ["B", 0.1339, 0.8551, 0.7354], ["O", 0.7365, 0.5277, 0.766], ["O", 0.4531, 0.4073, 0.765], ["Mg", 0.8283, 0.0153, 0.6455], ["B", 0.5728, 0.4106, 0.9497], ["O", 0.6809, 0.8161, 0.9613], ["Mg", 0.2872, 0.4672, 0.9385], ["O", 0.0286, 0.083, 0.7088], ["O", 0.1741, 0.3433, 0.625], ["B", 0.5144, 0.1446, 0.8903], ["O", 0.5794, 0.4182, 0.9212], ["O", 0.3428, 0.6789, 0.6242], ["O", 0.8626, 0.5807, 0.6799], ["B", 0.0472, 0.2024, 0.694], ["B", 0.868, 0.1929, 0.7451], ["O", 0.8388, 0.3587, 0.6741], ["Mg", 0.371, 0.0527, 0.7488], ["Mg", 0.7786, 0.9643, 0.7213], ["O", 0.9954, 0.4961, 0.6246], ["Mg", 0.4516, 0.8112, 0.8815], ["B", 0.1721, 0.4734, 0.6968], ["Mg", 0.606, 0.0402, 0.7872], ["O", 0.5084, 0.1319, 0.9177], ["O", 0.9756, 0.8757, 0.6811], ["O", 0.4295, 0.3607, 0.6737], ["Mg", 0.5811, 0.6732, 0.7338], ["Mg", 0.6479, 0.6693, 0.6396], ["O", 0.2317, 0.9761, 0.8124], ["O", 0.6349, 0.3408, 0.9625], ["O", 0.6651, 0.8426, 0.6246], ["O", 0.1699, 0.8282, 0.958], ["O", 0.3688, 0.4267, 0.907], ["B", 0.5561, 0.7656, 0.7844], ["O", 0.1181, 0.3262, 0.8564], ["Mg", 0.5031, 0.8587, 0.6393], ["Mg", 0.3764, 0.9863, 0.8375], ["Mg", 0.1065, 0.8171, 0.787], ["O", 0.1434, 0.8024, 0.6264], ["Mg", 0.346, 0.9714, 0.9348], ["B", 0.5656, 0.8626, 0.691], ["B", 0.0693, 0.4163, 0.8502], ["B", 0.2936, 0.6574, 0.8454], ["B", 0.8304, 0.4535, 0.6918], ["O", 0.0017, 0.5075, 0.9597], ["O", 0.1869, 0.2986, 0.9631], ["O", 0.53, 0.0406, 0.6238], ["B", 0.4971, 0.4929, 0.6859], ["O", 0.8892, 0.0886, 0.7557], ["O", 0.4442, 0.8362, 0.6776], ["O", 0.6173, 0.6935, 0.7746], ["O", 0.1963, 0.1348, 0.8723], ["O", 0.8565, 0.8685, 0.9266], ["O", 0.4271, 0.9307, 0.7676], ["O", 0.1187, 0.4747, 0.9232], ["B", 0.3276, 0.3004, 0.7709], ["O", 0.5075, 0.6034, 0.6704], ["O", 0.8419, 0.173, 0.6244], ["O", 0.321, 0.1744, 0.6231], ["O", 0.6098, 0.649, 0.831], ["O", 0.945, 0.3318, 0.7534], ["O", 0.816, 0.6562, 0.6264], ["O", 0.1628, 0.5543, 0.8401], ["O", 0.5015, 0.9947, 0.9621], ["B", 0.974, 0.9514, 0.8118], ["B", 0.5732, 0.1641, 0.6383], ["O", 0.1932, 0.0857, 0.6767], ["B", 0.7213, 0.9874, 0.8898], ["O", 0.0468, 0.049, 0.9618], ["O", 0.0927, 0.0762, 0.8011], ["O", 0.3485, 0.65, 0.961], ["B", 0.2514, 0.0673, 0.8865], ["Mg", 0.0435, 0.8873, 0.938], ["O", 0.4162, 0.7133, 0.7765], ["Mg", 0.0147, 0.1227, 0.8622], ["Mg", 0.8294, 0.4858, 0.6422], ["Mg", 0.839, 0.2719, 0.8849], ["O", 0.4046, 0.6325, 0.8538], ["O", 0.5104, 0.4744, 0.9632], ["O", 0.6393, 0.3011, 0.6245], ["Mg", 0.3406, 0.771, 0.7143], ["O", 0.3343, 0.7968, 0.8477], ["Mg", 0.0632, 0.0871, 0.7574], ["O", 0.9376, 0.8331, 0.7965], ["Mg", 0.5857, 0.3963, 0.7384], ["O", 0.8097, 0.1456, 0.9619], ["O", 0.2952, 0.1541, 0.9632], ["O", 0.2458, 0.8765, 0.7195], ["O", 0.4892, 0.1962, 0.7224], ["O", 0.6374, 0.21, 0.8757], ["Mg", 0.9897, 0.3332, 0.6459], ["Mg", 0.9958, 0.8286, 0.6418], ["O", 0.626, 0.885, 0.7999], ["O", 0.3841, 0.0848, 0.8744], ["O", 0.1146, 0.3317, 0.7066], ["B", 0.2218, 0.0819, 0.8008], ["B", 0.4705, 0.5718, 0.8365], ["Mg", 0.4808, 0.3349, 0.6365], ["Mg", 0.1558, 0.1641, 0.6408], ["Mg", 0.8491, 0.0431, 0.9345], ["B", 0.485, 0.4168, 0.9019], ["O", 0.3585, 0.8053, 0.916], ["O", 0.6239, 0.3634, 0.8151], ["O", 0.7676, 0.1447, 0.7243], ["O", 0.5456, 0.118, 0.8177], ["Mg", 0.3886, 0.1719, 0.6879], ["O", 0.0013, 0.1812, 0.6675], ["Mg", 0.879, 0.7182, 0.708], ["Mg", 0.703, 0.8502, 0.8345], ["Mg", 0.5124, 0.839, 0.9432], ["O", 0.4983, 0.5038, 0.6211]]}, "definitions": "The barrier for holes is the channel's valence edge less the insulator's, and that for electrons is the insulator's conduction edge less the channel's. By our own rule, the glass's valence edge passes over one filled level for every 20 anions, which in oxides usually puts it 0.2 to 0.7 eV under the highest, and with nitrogen can put it further. Its conduction edge passes over up to as many empty levels that are spread over fewer than ten atoms.", "run_times": ["r²SCAN and HSE06 on the channel's crystal (4 atoms): 11 s on 16 vCPUs (Intel Xeon).", "melt, quench and vibrations of the glass with PET-MAD, 6 runs (132 atoms): 3,853 to 4,611 s each on 4 vCPUs (AMD EPYC).", "r²SCAN relaxation of the glass in the DFT code, 6 runs (132 atoms): 146 to 517 s each on 16 vCPUs (AMD EPYC, Intel Xeon).", "levels of the glass in the DFT code, once with HSE06 and twice with dielectric-dependent PBE0, 6 runs (132 atoms): 343 to 592 s each on 16 vCPUs (Intel Xeon).", "melt and quench of the insulator on the channel with PET-MAD, 10 runs (320 atoms): 1,095 to 2,687 s each on 16 vCPUs (AMD EPYC, Intel Xeon).", "r²SCAN relaxation of the stack in the DFT code, 10 runs (410 atoms): 378 to 1,210 s each on 16 vCPUs (AMD EPYC, Intel Xeon)."]}